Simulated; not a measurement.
{"formula": "Ca2AlTaO6", "space_group": "P2_1/c", "property": "the electronic and static permittivities, Born charges and optical vibrations at Γ", "method": {"name": "the dielectric response, starting from the crystal as relaxed in PBEsol", "program": "our DFT code", "run_in": "PBEsol", "as_run": ["Our DFT code calculated the response to a field and the vibrations at Γ by perturbation theory in PBEsol, for the relaxed crystal."], "by_quantity": ["birefringence: PBEsol, of the electrons alone, at long wavelengths; in size", "refractive index: PBEsol, of the electrons alone, at long wavelengths"], "in_general": "Perturbation theory gives the electronic permittivity and, except in most magnets, the Born charges. Where it can't take the ground state's functional, another stands in. Harmonic vibrations give the ions' part. Against measurements, r²SCAN's electronic permittivity was typically 5% off (HSE06's 2%), at worst 31% high or 66% low, and the top frequency 3%. Across 120 crystals, r²SCAN's static permittivity was typically 4% off below 20, and 21% above. Our DFT code gives the electrons' response and force constants. A repeat uses VASP. Our own scripts take slopes where runs give only forces or Berry phases, impose symmetry and sum rules, find the modes, and apply Gonze and Lee's formulas."}, "notes": ["Our DFT code calculated the response to a field and the vibrations at Γ by perturbation theory in PBEsol, for the relaxed crystal."], "structure": {"cell": {"a": 5.344, "b": 5.421, "c": 9.274, "beta": 125.04}, "sites": [["Ca", "4e", 0.2403, 0.0388, 0.7488], ["Al", "2a", 0, 0, 0], ["Ta", "2d", 0.5, 0, 0.5], ["O", "4e", 0.1672, 0.2159, 0.4609], ["O", "4e", 0.2444, 0.7078, 0.4601], ["O", "4e", 0.3207, 0.018, 0.2452]], "relaxed_in": "PBEsol", "starting_structure": "a calculated one from the Open Quantum Materials Database"}, "values": {"electronic_permittivity": 4.36, "static_permittivity": 22.0, "refractive_index": 2.088, "birefringence": 0.018, "lowest_optical_vibration_at_Γ_in_cm⁻¹": 103, "highest_vibration_at_Γ_without_the_longitudinal_shift_in_cm⁻¹": 831, "highest_vibration_at_Γ_with_the_longitudinal_shift_in_cm⁻¹": 831}, "notes_on_the_results": {"notes": ["Electronic permittivity ε∞, with the ions held: 4.36 along b, and from 4.32 to 4.40 in the plane of a and c, with a mean of 4.36. Well below the gap and above the vibrations, the mean gives a refractive index of 2.088, and the birefringence is 0.018.", "Born charges in e, as means over directions: Ca +2.48, Al +3.82, Ta +6.05, O1 −2.46 (principal values −3.68, −1.86 and −1.84), O2 −2.48 (principal values −3.78, −1.86 and −1.80), O3 −2.47 (principal values −3.72, −1.95 and −1.75).", "Static permittivity, with the ions free and the cell held: 22.0 along b, and from 20.9 to 22.9 in the plane of a and c, with a mean of 22.0. Of the 17.6 that the ions add to the mean, 2.74 comes from the vibration at 266 cm⁻¹ (kinetic energy 63% O and 32% Ta), 2.33 from that at 265 cm⁻¹ (63% O and 27% Ta) and 2.26 from that at 274 cm⁻¹ (70% O and 22% Ta). The lowest vibration that adds 0.1 or more is at 109 cm⁻¹ (70% Ta and 22% Ca), and adds 0.11. The polar vibrations' mean frequency, weighted by what each adds and taken over inverse squares, is 244 cm⁻¹.", "Optical vibrations at Γ, without the longitudinal shift, run from 103 to 831 cm⁻¹, and number 57. The lowest one's kinetic energy is 68% Ta, 19% Ca and 11% O, and the highest one's 100% O. With the field that a long polar wave brings, the polar vibrations reach 778 cm⁻¹ at most, so the highest frequency is still the 831 of one that isn't polar."]}, "run_times": {"this_calculation": ["Our DFT code, PBEsol DFPT Γ-point phonons, permittivity and Born charges with their ground state (20 atoms, 36 k-points, further k-points of its own for the field's response): 20 s on 16 vCPUs (AMD EPYC)."]}}